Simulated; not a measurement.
{"formula": "SrY3Co", "space_group": "Pm-3m", "property": "relaxed structure and formation energy", "method": {"name": "r²SCAN", "program": "dft", "known_error": "On magnetic metals in our tests, it missed measured formation enthalpies by 0.08 eV per atom and volumes by 2% on average. Its competing phases and elements may have used any of our builds. Put on one zero, their energies agreed within 0.13 meV per atom in nine of ten, but about one magnetic run in fifty ended in another state."}, "notes": ["A learned potential took the relaxation's first steps, and DFT finished it. No distortion of lower symmetry was looked for, except any that an order of spins or orbitals brings, so the crystal may be unstable against one.", "The hull is built from a list of measured and predicted phases of these elements, in the same method. Most of those were relaxed by a learned potential and then loosely by DFT, which in a few left the potential's cell as it was.", "In our tests the cohesive energies of 22 transition metals missed by 0.4 eV per atom on average, and a compound carries its elements' errors in proportion.", "The states at the Fermi level are averaged over about 0.1 eV.", "Our list of phases has no other structure of this formula, so none was compared.", "r²SCAN puts the magnetic metals Cr, Fe and Co too low in energy beside many of their compounds, so one that has been made can seem unstable, most of all where that element is among its competing phases. In our tests, the formation energies of CoSb, Co₂P, Zr₂Co, HfCo₂, FeGe, FeSi and Cr₃Si lay about 0.1 to 0.2 eV per atom above measured ones, but those of Pt's alloys with Cr or Fe (CrPt₃, FePt, FePt₃ and Fe₃Pt) lay about as far below.", "r²SCAN can give a metal moments that are too large, or that the real one lacks, and can choose the wrong order."], "structure": {"cell": {"a": 5.417}, "sites": [["Sr", "1a", 0, 0, 0], ["Y", "3c", 0, 0.5, 0.5], ["Co", "1b", 0.5, 0.5, 0.5]], "relaxed_in": "r²SCAN", "before_relaxation": {"source": "a calculated one from the Alexandria database", "space_group": "Pm-3m", "cell": {"a": 5.408}, "sites": [["Sr", "1a", 0, 0, 0], ["Y", "3c", 0, 0.5, 0.5], ["Co", "1b", 0.5, 0.5, 0.5]]}}, "values": {"formation_energy_eV_per_atom": 0.05, "energy_above_hull_meV_per_atom": 97, "cohesive_energy_eV_per_atom": 3.73, "band_gap_eV": 0.0, "states_at_fermi_level_per_eV_per_atom": 0.95, "unenhanced_sommerfeld_coefficient_mJ_per_K2_per_mol_of_atoms": 2.24, "density_g_per_cm3": 4.32, "volume_Å3_per_atom": 31.79, "magnetic_order": "antiferromagnetic", "kind_of_order_is_decided_in_this_method": true, "net_moment_μB_per_formula_unit": 0.0, "dimensions_of_bonding": 3, "is_polar": false, "nearest_neighbours_Å": {"Y–Co": 2.71, "Sr–Y": 3.83}, "neighbours": {"Sr": "12 Y at 3.83 Å [cuboctahedron]", "Y": "2 Co at 2.71 Å (180° apart), 4 Sr at 3.83 Å and 8 Y at 3.83 Å", "Co": "6 Y at 2.71 Å [octahedron]"}, "lowest_mixture_of_other_formulas": [{"formula": "YCo", "space_group": "R-3m", "share_of_atoms": 0.4, "formation_energy_eV_per_atom": -0.116, "structure_is_from": "the Materials Project"}, {"formula": "Y", "share_of_atoms": 0.4}, {"formula": "Sr", "share_of_atoms": 0.2}], "energy_above_that_mixture_meV_per_atom": 97}, "notes_on_the_results": {"notes": ["The formation energy is relative to fcc Sr (ferromagnetic in r²SCAN, unlike the real metal; the moments lower that metal by about 8 meV per Sr atom), hcp Y (ferromagnetic in r²SCAN, unlike the real metal; the moments lower that metal by about 40 meV per Y atom) and ferromagnetic fcc Co (lower in r²SCAN than its usual form)."]}, "run_times": {"relaxation_and_ground_state": ["The learned potential PET-OMat, first guess at the structure, which DFT may not use (5 atoms): 7 s on 4 vCPUs (Intel Xeon).", "r²SCAN single point, 10 runs: from 11 s (5 atoms, 250 k-points, spin-polarised, light settings) to 47 s (10 atoms, 7×7×7 k-mesh, spin-polarised) on 4 vCPUs (Intel Xeon), summing to 4.2 min.", "r²SCAN relaxation (5 atoms, 256 k-points, spin-polarised, 4 steps): 27 s on 4 vCPUs (Intel Xeon).", "r²SCAN single point (10 atoms, 7×7×7 k-mesh, spin-polarised): 61 s on 16 vCPUs (Intel Xeon).", "r²SCAN single point with band energies (10 atoms, 7×7×7 k-mesh, bands at 47 k-points, spin-polarised): 35 s on 16 vCPUs (Intel Xeon).", "Together these used 45 vCPU-minutes."]}}